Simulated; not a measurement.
{"material": "amorphous In₅₈Zn₂₅Si₁₇ oxide", "family": "amorphous oxide semiconductors", "design": {"base": "In", "second": "Zn", "second_percent": 25, "third": "Si", "third_percent": 17, "fourth": null, "fourth_percent": 0}, "nominal_atomic_percent": {"In": 23.58, "O": 59.35, "Si": 6.91, "Zn": 10.16}, "method": "One cell of this glass, which learned potentials quenched from the melt and DFT then relaxed. One cell's values scatter about the glass's. Springs kept the hot anions from pairing. So fast a quench leaves more disorder than a real glass has, and the composition may really crystallise or unmix. VASP then calculated the cells in r²SCAN+rVV10 at one k-point, without spin. A cell counts as relaxed if no force is over 0.15 eV/Å. A learned potential proposes how the ions follow a strain or a field, and directions in which it slides are pinned. That can leave one cell's modulus a fifth too high. The moduli are Voigt's averages, an upper bound. Neighbours are counted within 1.32 times the cation's usual distance to its three nearest anions, and their means are over the cations. The mean bond length averages each kind of bond's median. The formation energy is from the elements' crystals and molecules, whose runs had their own cutoff and k-meshes, with no correction. The electrons' responses are plain r²SCAN's. ε∞ is from our DFT code, by perturbation theory on a 3×3×3 mesh, with the cells as VASP had relaxed them. The ions' part of κ is VASP's, with Born charges from a finite field at one k-point. The spectrum is VASP's, of independent electrons on a 3×3×3 mesh, with the empty bands raised by HSE06's shift. Tauc's line is fitted where α is 30,000 to 200,000 per cm, and no gap is given where it ends well below the cells' lowest transitions. The index is at 633 nm, from our DFT code's ε∞, with that spectrum's dispersion.", "check_against_measurements": {"summary": "Against measurements on dense films and bulk glasses of oxides and oxynitrides, this method's mean error, and its root-mean-square error in a change, were: density 1% low and 5% (45 cases); Young's modulus 18% low and 21% (29 cases); index 1% high and 3% (34 cases); dielectric constant κ 3% low and 37% (76 cases); Tauc gap 13% low and 23% (31 cases, and 1 with no value). Over amorphous materials of all sorts, they were 1% high and 2% for 50 bond lengths, and 1% high and 13% for 53 coordination numbers. No formation energy or thermal conductivity was compared. Those cases had ε∞ from VASP's finite field at one k-point, so the index and κ with our DFT code's ε∞ haven't been compared with measurements.", "properties": {"density": {"bar": "met", "least_change_taken_as_resolved": "12%"}, "Young's modulus": {"bar": "missed, with an error in a change of 21% (23% among films), against a bar of 11% and 64% for predicting no change", "least_change_taken_as_resolved": "26%"}, "refractive index": {"bar": "missed, with an error in a change of 4.1% among films, against a bar of 3.5% and 19% for predicting no change", "least_change_taken_as_resolved": "7%"}, "dielectric constant κ": {"bar": "missed, with an error in a change of 37% (45% among films), against a bar of 15% and 90% for predicting no change", "least_change_taken_as_resolved": "57%"}, "mean bond length": {"bar": "missed, with an error in a change of 2.7% among films, against a bar of 2% and 22% for predicting no change", "least_change_taken_as_resolved": "4%"}, "mean coordination number": {"bar": "missed, with an error in a change of 13% (15% among films), against a bar of 10% and 69% for predicting no change", "least_change_taken_as_resolved": "17%"}}}, "atoms_in_the_cell": {"In": 24, "O": 60, "Si": 7, "Zn": 10}, "density_g_per_cm3": 5.752, "youngs_modulus_gpa": 95.476, "mean_coordination": 4.902, "mean_bond_length_angstrom": 2.044, "formation_energy_ev_per_atom": -1.986, "static_dielectric_constant": 13.752, "refractive_index": 2.004, "bulk_modulus_gpa": 93.51, "shear_modulus_gpa": 35.898, "electronic_dielectric_constant": 3.847, "hse06_gap_between_levels_at_gamma_ev": 2.667, "failures": [], "structure_from_the_learned_potential": {"cubic_cell_side_angstrom": 10.987, "positions_angstrom": {"In": [[9.819, 7.918, 3.106], [4.47, 10.442, 4.101], [3.815, 10.833, 7.948], [8.446, 3.872, 6.478], [5.35, 4.499, 5.313], [2.913, 2.095, 5.534], [9.193, 9.016, 7.181], [4.767, 6.098, 10.492], [4.99, 7.17, 2.699], [7.73, 6.731, 0.515], [1.689, 7.717, 8.433], [0.244, 1.458, 10.951], [5.851, 3.063, 8.335], [1.118, 9.277, 5.201], [6.607, 0.422, 6.572], [9.048, 10.59, 4.144], [4.344, 8.007, 6.175], [0.899, 0.697, 3.226], [0.493, 0.148, 7.88], [5.469, 9.88, 1.053], [0.175, 5.399, 0.536], [3.105, 4.636, 8.081], [6.098, 3.226, 0.68], [2.179, 7.835, 1.875]], "O": [[0.469, 6.846, 9.954], [5.951, 7.88, 0.935], [4.807, 1.491, 4.922], [3.906, 10.884, 0.022], [7.285, 10.62, 0.154], [1.678, 1.257, 1.453], [3.111, 9.299, 9.171], [1.255, 4.478, 1.998], [6.827, 5.011, 7.384], [3.328, 6.486, 8.93], [10.978, 9.766, 3.466], [1.216, 5.191, 5.035], [6.235, 7.497, 6.849], [7.283, 0.409, 4.654], [4.307, 2.996, 1.544], [8.574, 7.066, 7.856], [0.369, 6.39, 7.275], [7.914, 10.449, 7.924], [1.187, 2.352, 4.463], [9.774, 1.268, 2.978], [7.435, 2.464, 2.168], [9.594, 2.564, 0.665], [7.175, 2.558, 10.011], [9.754, 4.135, 8.287], [5.343, 8.536, 4.351], [9.197, 5.415, 10.673], [2.424, 10.753, 4.395], [7.449, 2.274, 7.228], [3.557, 6.254, 1.266], [10.617, 1.798, 8.763], [9.534, 3.884, 2.975], [8.88, 8.428, 10.956], [3.606, 5.956, 6.102], [1.392, 3.607, 7.595], [6.516, 6.7, 9.46], [8.515, 9.587, 2.28], [6.129, 6.062, 4.132], [3.536, 4.419, 4.042], [1.634, 0.353, 9.761], [10.014, 10.674, 0.189], [7.156, 3.637, 4.725], [9.618, 5.241, 5.473], [8.595, 8.681, 5.103], [4.567, 4.099, 9.593], [6.249, 5.241, 0.862], [4.895, 10.084, 6.372], [5.22, 0.461, 2.413], [8.338, 6.62, 2.58], [2.412, 8.591, 6.638], [1.633, 9.212, 0.347], [10.521, 10.443, 6.111], [10.953, 9.16, 8.506], [0.0, 7.453, 4.882], [0.229, 7.231, 1.722], [4.277, 3.403, 6.791], [0.642, 3.687, 10.165], [5.486, 0.93, 8.464], [3.835, 9.025, 2.261], [2.832, 7.042, 3.853], [2.282, 0.848, 7.084]], "Si": [[2.749, 5.684, 4.709], [10.975, 6.081, 5.748], [9.071, 2.528, 2.212], [2.552, 10.182, 10.442], [8.674, 9.901, 0.684], [7.003, 6.577, 7.937], [0.197, 3.342, 8.635]], "Zn": [[9.993, 6.138, 8.828], [3.131, 4.391, 1.958], [7.023, 7.679, 4.908], [3.606, 1.257, 1.46], [7.974, 5.027, 3.559], [8.789, 3.607, 10.151], [7.291, 0.55, 9.421], [10.818, 8.683, 10.567], [6.343, 1.82, 3.687], [0.408, 3.859, 3.591]]}}, "structure_relaxed_by_dft": {"cubic_cell_side_angstrom": 10.964, "positions_angstrom": {"In": [[9.782, 7.898, 3.124], [4.477, 10.425, 4.095], [3.808, 10.806, 7.954], [8.448, 3.837, 6.443], [5.347, 4.462, 5.314], [2.895, 2.1, 5.541], [9.177, 8.98, 7.151], [4.756, 6.124, 10.485], [4.981, 7.149, 2.68], [7.705, 6.727, 0.503], [1.692, 7.702, 8.426], [0.257, 1.458, 10.919], [5.855, 3.051, 8.32], [1.129, 9.268, 5.185], [6.587, 0.41, 6.555], [9.025, 10.576, 4.142], [4.339, 7.989, 6.162], [0.89, 0.698, 3.22], [0.481, 0.145, 7.853], [5.458, 9.868, 1.04], [0.172, 5.388, 0.554], [3.111, 4.624, 8.091], [6.052, 3.243, 0.647], [2.157, 7.837, 1.897]], "O": [[0.485, 6.832, 9.954], [5.905, 7.864, 0.884], [4.788, 1.505, 4.911], [3.908, 10.88, 0.006], [7.268, 10.607, 0.146], [1.675, 1.245, 1.447], [3.112, 9.26, 9.171], [1.249, 4.451, 1.998], [6.824, 4.981, 7.349], [3.337, 6.479, 8.918], [10.958, 9.742, 3.443], [1.219, 5.18, 5.032], [6.229, 7.471, 6.826], [7.244, 0.393, 4.631], [4.303, 2.993, 1.58], [8.573, 7.034, 7.824], [0.387, 6.368, 7.277], [7.888, 10.397, 7.902], [1.16, 2.343, 4.475], [9.741, 1.295, 2.992], [7.409, 2.487, 2.134], [9.584, 2.557, 0.645], [7.162, 2.557, 9.986], [9.742, 4.127, 8.267], [5.34, 8.511, 4.334], [9.179, 5.408, 10.661], [2.427, 10.73, 4.365], [7.46, 2.244, 7.212], [3.525, 6.253, 1.27], [10.595, 1.794, 8.747], [9.507, 3.919, 2.924], [8.857, 8.416, 10.93], [3.608, 5.938, 6.113], [1.412, 3.58, 7.563], [6.523, 6.654, 9.436], [8.49, 9.583, 2.278], [6.091, 6.027, 4.122], [3.527, 4.395, 4.055], [1.638, 0.35, 9.729], [10.001, 10.657, 0.185], [7.152, 3.611, 4.703], [9.609, 5.224, 5.461], [8.58, 8.651, 5.079], [4.584, 4.094, 9.609], [6.217, 5.255, 0.906], [4.874, 10.058, 6.363], [5.225, 0.464, 2.403], [8.274, 6.641, 2.579], [2.405, 8.571, 6.63], [1.626, 9.202, 0.363], [10.485, 10.436, 6.075], [10.928, 9.136, 8.477], [0.006, 7.449, 4.893], [0.217, 7.206, 1.748], [4.273, 3.387, 6.804], [0.671, 3.691, 10.134], [5.477, 0.928, 8.45], [3.825, 9.019, 2.255], [2.832, 7.035, 3.864], [2.274, 0.814, 7.056]], "Si": [[2.754, 5.672, 4.718], [10.961, 6.069, 5.749], [9.044, 2.541, 2.188], [2.551, 10.162, 10.43], [8.656, 9.89, 0.682], [7.002, 6.546, 7.907], [0.21, 3.335, 8.608]], "Zn": [[9.98, 6.124, 8.827], [3.126, 4.392, 1.968], [7.012, 7.639, 4.88], [3.596, 1.256, 1.476], [7.901, 5.011, 3.502], [8.772, 3.603, 10.111], [7.291, 0.545, 9.391], [10.794, 8.666, 10.547], [6.322, 1.822, 3.652], [0.388, 3.858, 3.596]]}}, "run_times": ["r²SCAN response to a field in our DFT code, 4 runs (101 to 103 atoms): 25 to 34 s each on one H100."]}